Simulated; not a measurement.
{"formula": "BaMn2FeSi2O9", "space_group": "C2", "property": "refractive index and optical absorption", "method": {"name": "r²SCAN+U by independent particles, moved to HSE06's gap, without excitons, local fields, phonons or spin–orbit coupling", "program": "dft", "known_error": "We have no test on magnets, and in our tests on 54 other crystals with direct gaps over 1.2 eV, it missed the refractive index measured below the gap by 3% on average."}, "notes": ["The onsets share the error of HSE06's gap. In our tests on 44 magnetic insulators of 3d metals, HSE06 missed the measured gap, mostly an edge of absorption, by 0.7 eV on average, and was usually too wide.", "Coordinates of k are in the reciprocal axes of the conventional cell.", "The remaining notes are on the crystal's structure and ground state.", "In our tests on oxides, the gap in r²SCAN with a U missed measured ones by 0.5 eV on average, and was about as often too wide as too narrow.", "r²SCAN+U can choose the wrong magnetic order, or give one to a crystal that really has none.", "With a U, an order of the d orbitals can distort a crystal far more than it really does."], "caution": "Some of these results are doubtful; see the notes after them.", "values": {"refractive_index_at_long_wavelengths": 1.9, "electronic_permittivity": 3.59, "refractive_index_at_589_nm": 2.0, "refractive_index_at_589_nm_by_polarisation": {"at 17° from a": 1.93, "along b": 2.0, "at 11° from c": 2.07}, "birefringence_at_long_wavelengths": 0.078, "birefringence_at_589_nm": 0.144, "abbe_number": null, "onset_of_direct_absorption_at_1_per_μm_eV": 2.31, "onset_above_band_gap_eV": 0.16, "onset_of_direct_absorption_at_10_per_μm_eV": 3.44, "direct_absorption_at_589_nm_per_μm": 0, "efficiency_of_an_ideal_solar_cell_0.5_μm_thick_by_direct_absorption_percent": 14.6}, "structure": {"cell": {"a": 20.264, "b": 6.947, "c": 5.396, "beta": 96.05}, "sites": [["Ba", "4c", 0.2188, 0, 0.2377], ["Mn", "2a", 0, 0.251, 0], ["Mn", "2a", 0, 0.7813, 0], ["Mn", "2b", 0, 0.0321, 0.5], ["Mn", "2b", 0, 0.5109, 0.5], ["Fe", "4c", 0.1407, 0.4959, 0.2068], ["Si", "4c", 0.134, 0.7786, 0.7036], ["Si", "4c", 0.1392, 0.2313, 0.703], ["O", "4c", 0.042, 0.04, 0.203], ["O", "4c", 0.0483, 0.4794, 0.1793], ["O", "4c", 0.0533, 0.7738, 0.6735], ["O", "4c", 0.0592, 0.2565, 0.671], ["O", "4c", 0.1601, 0.0028, 0.713], ["O", "4c", 0.166, 0.6908, 0.4678], ["O", "4c", 0.1658, 0.6924, 0.9667], ["O", "4c", 0.1731, 0.3122, 0.9665], ["O", "4c", 0.1752, 0.3126, 0.4718]], "relaxed_in": "r²SCAN+U (U = 1.7 eV on Mn and 2.5 eV on Fe)", "starting_structure": "a calculated one from the Alexandria database"}, "ground_state": {"method": "r²SCAN+U", "program": "dft", "energy_above_hull_meV_per_atom": 12, "magnetic_order": "ferrimagnetic"}, "notes_on_the_results": {"notes": ["Every transition is moved up by 1.14 eV, which makes the least direct gap 2.21 eV, as in HSE06. The band gap in HSE06 is 2.15 eV, and without phonons nothing is absorbed between the two.", "The transition across r²SCAN+U's least direct gap, at the zone-boundary point k = (0.5, 0.5, −0.5), is forbidden or nearly so: its Kane energy 2|p|²/m is under 0.01 eV. No transition at that point up to 3.0 eV higher has a mean Kane energy of 1 eV.", "Some polarisation reaches 1 per μm at 2.28 eV, but from 3.18 to 3.33 eV none does, and only at 3.40 eV do they all. The first polarisation lies at 8° from c and the last at 42° from c, 50° apart. In between, the strongest absorption falls back to 0.20 per μm, at 3.25 eV.", "Up to 9 eV, the mean ε₂, smoothed by 0.1 eV, has 5 peaks, of which the lowest in energy and the most prominent are 0.69 at 2.9 eV, 1.5 at 3.5 eV, 1.4 at 4.2 eV and 2.0 at 7.0 eV.", "The mean index rises by 0.0491 from 656 to 486 nm, for an Abbe number of 20.4, which doesn't count, since the crystal absorbs at or near those wavelengths.", "Sunlight (AM1.5G) offers 11.5 mA/cm² above the band gap of 2.15 eV, of which a film 500 nm thick on a mirror, with no reflection at its front, absorbs 8.6 by direct transitions. With only the radiative loss of a perfect absorber with that gap, a film's efficiency would be 14.6%. That is as uncertain as the absorption near the edge.", "The shift exceeds the gap that it corrects, so the strength of the absorption near the edge is uncertain. Where that absorption is strong, the index is uncertain too, even at long wavelengths. In a magnet one shift for all transitions is crude, and those within an ion's own shell, which colour many such crystals, are missing.", "A weaker band lies below the main absorption, and the onset at 1 per μm may be either's.", "The remaining notes are on the crystal's structure and ground state.", "The crystal's relaxation began in space group C2/m with 30 atoms in the primitive cell, and didn't keep that symmetry."]}, "run_times": {"this_property": ["HSE06 single point with band energies (30 atoms, 18 k-points, bands at 4 k-points, spin-polarised): 99 s on 16 vCPUs (AMD EPYC).", "r²SCAN+U single point with independent-particle optics (30 atoms, 120 k-points, 60-point k-mesh for the optics, 246 bands, k·p interpolation between the k-points, spin-polarised): 2.6 min on 16 vCPUs (AMD EPYC).", "r²SCAN+U single point with independent-particle optics (30 atoms, 120 k-points, 1 k-point for the optics, 78 empty bands, spin-polarised): 2.2 min on 16 vCPUs (AMD EPYC).", "Together these used 1.7 vCPU-hours."]}}